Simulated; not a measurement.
{"formula": "MoMn2Pd9", "space_group": "P4/mmm", "property": "electric field gradients and quadrupole couplings", "method": {"name": "r²SCAN", "program": "our DFT code", "known_error": "In our tests on 74 crystals, none a known magnet or with a U, 83 quadrupole couplings lay typically 10% from the measured ones, but small ones can be far off, and in four salts with nearly degenerate d orbitals Fe's Mössbauer splittings were mostly 1.6 to 3 times too large."}, "notes": ["The gradients are for atoms at rest. Vzz is the tensor's principal value of largest size. A coupling is the size of eQVzz/h, for the isotope's tabulated quadrupole moment Q (Stone, IAEA, INDC(NDS)-0833, 2021). A site's number counts its element's sites in the structure's order.", "The gradients are those of the magnetic state, whose order, uneven filling of the orbitals or slight distortion can give a site a gradient or an asymmetry that the structure's symmetry forbids. Where it makes a site's atoms differ, the largest is given. An NQR line leaves out the hyperfine field of that order, which would split it.", "The remaining notes are on the crystal's structure and ground state.", "r²SCAN can give a metal moments that are too large, or that the real one lacks, and can choose the wrong order."], "caution": "Some of these results are doubtful; see the notes after them.", "structure": {"cell": {"a": 3.888, "c": 11.813}, "sites": [["Mo", "1a", 0, 0, 0], ["Mn", "2g", 0, 0, 0.3373], ["Pd", "1c", 0.5, 0.5, 0], ["Pd", "2e", 0, 0.5, 0.5], ["Pd", "2h", 0.5, 0.5, 0.3306], ["Pd", "4i", 0, 0.5, 0.1615]], "relaxed_in": "r²SCAN", "starting_structure": "a calculated one from the Alexandria database"}, "values": {"sites": {"Mo": {"Vzz_1e21_V_per_m2": 1.63, "asymmetry": 0.0, "isotope": "95Mo", "quadrupole_coupling_size_MHz": 0.868, "highest_NQR_line_MHz": 0.26}, "Mn": {"Vzz_1e21_V_per_m2": 0.43, "asymmetry": 0.0, "Vzz_axis": "along c", "isotope": "55Mn", "quadrupole_coupling_size_MHz": 3.46, "highest_NQR_line_MHz": 1.04}, "Pd1": {"Vzz_1e21_V_per_m2": -7.77, "asymmetry": 0.0, "isotope": "105Pd", "quadrupole_coupling_size_MHz": 124, "highest_NQR_line_MHz": 37.2}, "Pd2": {"Vzz_1e21_V_per_m2": 2.79, "asymmetry": 0.61, "isotope": "105Pd", "quadrupole_coupling_size_MHz": 44.5, "highest_NQR_line_MHz": 12.6}, "Pd3": {"Vzz_1e21_V_per_m2": -3.64, "asymmetry": 0.0, "isotope": "105Pd", "quadrupole_coupling_size_MHz": 58.0, "highest_NQR_line_MHz": 17.4}, "Pd4": {"Vzz_1e21_V_per_m2": -6.19, "asymmetry": 0.15, "isotope": "105Pd", "quadrupole_coupling_size_MHz": 98.8, "highest_NQR_line_MHz": 29.5}}}, "ground_state": {"method": "r²SCAN", "program": "our DFT code", "energy_above_hull_meV_per_atom": 11, "magnetic_order": "antiferromagnetic", "kind_of_order_is_decided_in_this_method": false}, "notes_on_the_results": {"notes": ["By Löwdin's projections, Mn's d orbitals hold 5.40 electrons, and dxy + dx²−y² − (dxz + dyz)/2 − dz² is 0.00, with z along the axis of Vzz. These counts move charge from anions to cations, so they compare only between sites with like neighbours, and to about 0.03 electron. A positive imbalance makes Vzz more positive, but uneven p orbitals, which aren't counted, often outweigh it.", "The gradient at Pd1, Pd2, Pd3 and Pd4 is what is left of large parts that cancel. In our repeats of gradients over 0.3 × 10²¹ V/m² that passed our other checks, our DFT code's and VASP's sizes differed by over a quarter at 3 of 36 sites of Pd and 12 of 55 of Pt.", "At Mo, Pd1, Pd2, Pd3 and Pd4, a coarser mesh of k-points may change the gradient by up to a quarter, or by 0.04 × 10²¹ V/m² where it is small.", "The remaining notes are on the crystal's structure and ground state.", "The magnetic order is undecided, since the lowest states are too close to rank with confidence."]}, "run_times": {"this_property": ["Our DFT code, r²SCAN single point with electric field gradients, 2 runs (24 atoms, spin-polarised): 52 s (324 k-points) and 84 s (512 k-points) on 16 vCPUs (AMD EPYC).", "Our DFT code, r²SCAN single point (24 atoms, 324 k-points, spin-polarised): 74 s on 16 vCPUs (AMD EPYC).", "Together these used 56 vCPU-minutes."]}}